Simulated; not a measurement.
{"formula": "Mg14NiVO16", "space_group": "Pmmm", "property": "band gap", "method": {"name": "HSE06, without phonons or spin–orbit coupling", "program": "dft", "known_error": "In our tests on 44 magnetic insulators of 3d metals, HSE06 missed the measured gap, mostly an edge of absorption, by 0.7 eV on average, and was usually too wide."}, "notes": ["Excitations within a partly filled d shell can absorb light far below this gap.", "The remaining notes are on the crystal's structure and ground state.", "r²SCAN+U can choose the wrong magnetic order, or give one to a crystal that really has none."], "caution": "The crystal's structure or ground state is in some doubt; see the notes after the results.", "values": {"band_gap_eV": 2.81, "gap_type": null, "least_direct_gap_eV": null, "sizes_of_the_largest_moments_within_atomic_spheres_μB": {"V": 2.2, "Ni": 1.69}}, "structure": {"cell": {"a": 4.214, "b": 8.422, "c": 8.425}, "sites": [["Mg", "1a", 0, 0, 0], ["Mg", "1c", 0, 0, 0.5], ["Mg", "2o", 0.5, 0.2511, 0], ["Mg", "2p", 0.5, 0.2493, 0.5], ["Mg", "2s", 0.5, 0, 0.2498], ["Mg", "2t", 0.5, 0.5, 0.2481], ["Mg", "4u", 0, 0.2502, 0.249], ["Ni", "1e", 0, 0.5, 0], ["V", "1g", 0, 0.5, 0.5], ["O", "1b", 0.5, 0, 0], ["O", "1d", 0.5, 0, 0.5], ["O", "1f", 0.5, 0.5, 0], ["O", "1h", 0.5, 0.5, 0.5], ["O", "2m", 0, 0.2486, 0], ["O", "2n", 0, 0.2452, 0.5], ["O", "2q", 0, 0, 0.2492], ["O", "2r", 0, 0.5, 0.2459], ["O", "4v", 0.5, 0.2507, 0.2499]], "relaxed_in": "r²SCAN+U (U = 2.4 eV on Ni and 1 eV on V)", "starting_structure": "a calculated one from the Materials Project"}, "ground_state": {"method": "r²SCAN+U", "program": "dft", "energy_above_hull_meV_per_atom": 32, "band_gap_eV": 1.67, "magnetic_order": "antiferromagnetic"}, "notes_on_the_results": {"notes": ["Whether the gap is direct is left open, since the calculated cell, of 64 atoms, is nearly 32 copies of a smaller one, whose bands it folds together.", "The remaining notes are on the crystal's structure and ground state.", "The lowest calculated mixture of competing phases rests on the fitted energy of Ni, with which that metal's compounds are usually off by 0.1 eV for each of its atoms, and seldom by over 0.3. Alloys and other metal-rich compounds of Ni are left out in r²SCAN+U, and one of them might lower the mixture."]}, "run_times": {"this_property": ["HSE06 single point with band energies (64 atoms, 6 k-points, bands at 5 k-points, spin-polarised): 35 s on 32 vCPUs (AMD EPYC)."]}}